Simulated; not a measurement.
{"formula": "In3GaSn3", "space_group": "P-1", "property": "plasma frequency and Fermi velocity", "method": {"name": "r²SCAN", "program": "The DFT code and BoltzTraP2 26.3.1", "known_error": "In our tests on 28 metals, its plasma frequencies missed the measured ones by 13% in the median and were mostly too high, most of all in the magnets Fe and FeSn, at 1.7 and 2.6 times the measured."}, "notes": ["The sums over the Fermi surface are at 300 K, without spin–orbit coupling. The plasma frequency is Drude's, unscreened. All electrons are taken to have one mean free path λ, which isn't calculated. Correlations that make electrons heavier are left out.", "The remaining notes are on the crystal's structure and ground state.", "r²SCAN puts grey tin, the reference for Sn, about 0.1 eV per atom too far below white tin, the metal (against the real difference in Mehl et al., arXiv:2010.07168). So a metal's formation energy can be about 0.1 eV too high for each Sn atom, as our fit to measured intermetallics also finds, with a wide scatter. That changes its energy above the hull only where elemental Sn is a competing phase."], "caution": "Some of these results are doubtful; see the notes after them.", "values": {"plasma_frequency_eV": 6.72, "rms_fermi_velocity_1e5_m_per_s": 9.89, "resistivity_times_mean_free_path_1e-16_ohm_m2": 11.7, "lowest_plasma_frequency_eV": 6.36, "highest_plasma_frequency_eV": 7.06, "resistivity_times_mean_free_path_along_best_axis_1e-16_ohm_m2": 10.8, "resistivity_times_mean_free_path_along_worst_axis_1e-16_ohm_m2": 12.7}, "structure": {"cell": {"a": 6.694, "b": 6.954, "c": 8.802, "alpha": 91.87, "beta": 64.51, "gamma": 80.79}, "sites": [["In", "2i", -0.0084, 0.0043, 0.2322], ["In", "2i", 0.1373, 0.5765, 0.3242], ["In", "2i", 0.4526, 0.7177, 0.4542], ["Ga", "2i", 0.2908, 0.1443, 0.8929], ["Sn", "2i", 0.1455, 0.5696, 0.833], ["Sn", "2i", 0.2849, 0.1323, 0.3823], ["Sn", "2i", 0.4361, 0.7262, 0.9675]], "relaxed_in": "r²SCAN", "starting_structure": "a calculated one from the Alexandria database"}, "ground_state": {"method": "r²SCAN", "program": "dft", "energy_above_hull_meV_per_atom": 83, "magnetic_order": "none"}, "notes_on_the_results": {"notes": ["The plasma frequency is 7.06 eV at 7° from the normal to the ac plane, 6.72 at 12° from the normal to the bc plane and 6.36 at 10° from c, with a root mean square of 6.72. On their own k-mesh, these sums have 0.46 states per eV and atom at the Fermi level.", "The resistivity times λ is 10.8 × 10⁻¹⁶ Ω m² at 11° from b, 11.6 at 16° from the normal to the bc plane and 12.7 at 12° from c, with a harmonic mean of 11.7.", "These figures aren't quite converged: between the two densest k-meshes that were used, the lowest, the middle and the highest plasma frequency differ by 0.17, 0.19 and 0.27 eV, and their root mean square by 3%.", "A check of the slopes at some points suggests that the interpolation makes the plasma frequency about 4% too low.", "The remaining notes are on the crystal's structure and ground state.", "The crystal's relaxation moved far from the starting structure."]}, "run_times": {"this_property": ["r²SCAN single point with band energies, 22 runs (14 atoms, 144 k-points): from 23 s (bands at 316 k-points) to 5.6 min (bands at 1,638 k-points) on 16 vCPUs, summing to 38 min.", "BoltzTraP2, band interpolation and Boltzmann transport, 4 runs (14 atoms, 8 bands): from 6 s (123 irreducible k-points) to 41 s (2,402 irreducible k-points) on 4 vCPUs (AMD EPYC), summing to 69 s.", "BoltzTraP2, band interpolation and Boltzmann transport, 2 runs (14 atoms, 8 bands): 91 s (6,554 irreducible k-points) and 9.8 min (14,116 irreducible k-points) on 32 vCPUs.", "Together these used 16 vCPU-hours."]}}